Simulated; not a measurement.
{"material": "amorphous Y₀.₇Nb₀.₃O₁.₈ on In₂AsP", "family": "amorphous insulators on silicon, germanium and other cubic channels", "design": {"channel": "In2AsP", "host": "Y", "guest": "Nb", "share": 0.3, "nitrogen": 0}, "what": "band alignment of amorphous Y₀.₇Nb₀.₃O₁.₈ and In₂AsP(001), as the mean of 10 stacks", "method": "A stack is periodic, with two abrupt interfaces on In₂AsP(001), and has no native oxide, interlayer, hydrogen or fixed charge. Both of the channel's faces end in In. The insulator has just enough extra anions to take the electrons of the faces' cut bonds. The channel is an unstrained, ordered cell of eight atoms, and not a random alloy. The insulator was melted and quenched between the faces by the learned potential PET-MAD, with every mass set to 25 u, under restraints that keep the channel whole, its back bonds free of anions, the anions apart and the film unpolarised. Then r²SCAN relaxed it for up to about eight steps at one k-point, with the channel's inner planes held, and lined up the two sides by the potentials at their atoms. The insulator's edges are medians over 6 cells of the glass alone, which PET-MAD quenched and r²SCAN relaxed. They are from PBE0 with 1/ε∞ of exact exchange, in one snapshot of PET-MAD's zero-point and 300 K vibrations. The channel's edges are HSE06's at r²SCAN's lattice, with the valence edge raised as spin–orbit coupling raises r²SCAN's. The code is our DFT code, but for the channel's lattice and spin–orbit shift and the glass's ε∞, which are VASP's. The optical permittivity is from r²SCAN in VASP.", "check_against_measurements": {"summary": "This method failed its check, against internal photoemission from one group on 12 channels and photoemission from seven groups on silicon. Between channels, a change in the insulator's conduction edge over the channel's valence edge was 0.68 eV off (root mean square), where 0.5 was allowed and predicting no change gives 0.70. A change of insulator was 0.69 eV off for electrons, against 0.64, and 0.87 for holes, against 0.92. Without silica, both were about twice as far off as predicting no change. Against internal photoemission, the conduction edges of insulators other than silica lay 0.5 eV too low on silicon, on average, and 0.5 eV too high on germanium. Barriers for holes were 0.7 eV too high on average, and Al₂O₃'s and HfO₂'s on silicon 0.9 to 2.3 eV too high. Nine of the alloy channels weren't compared, SiGe among them. The channel's gap, which the barrier for electrons subtracts, is unchecked, as are the density, the permittivity and the bonds.", "properties": {}}, "caveats": ["The potential feels no long-range field, and it sets where the ions near the interface end up, and so the interface's dipole. Melting eight pairs again in r²SCAN moved their mean barriers by up to 0.7 eV, and the standard errors leave that out.", "A stack has a gap if r²SCAN gives it over 0.3 eV at its one k-point. The others are averaged in, and the mean is unsound if they are the majority.", "By our own rule, a cell is partly crystallised if its cations' strongest Bragg peak is over half a perfect crystal's. Glassy ones have 0.15 to 0.4 of it, and some lie between.", "The hybrid's gaps of these glasses can miss those of real films by about 2 eV either way. Silica's is 9.9 eV against a measured 8.9 (Afanas'ev and Stesmans, 2000)."], "percent_of_stacks_with_a_gap": 100.0, "channel_gap_ev": 0.743, "values": {"electron_barrier_ev": 2.552, "hole_barrier_ev": 2.122, "insulator_gap_ev": 5.417, "density_g_cm3": 4.905, "optical_permittivity": 4.041}, "standard_errors_of_sampling": {"electron_barrier_ev": 0.1, "hole_barrier_ev": 0.085, "insulator_gap_ev": 0.093, "density_g_cm3": 0.071, "optical_permittivity": 0.063}, "standard_deviation_between_stacks_ev": 0.238, "with_the_glass_edges_from": {"r2scan": {"electron_barrier_ev": 1.798, "hole_barrier_ev": 1.188}, "hse06": {"electron_barrier_ev": 2.154, "hole_barrier_ev": 1.911}, "dielectric_dependent_pbe0_at_rest": {"electron_barrier_ev": 2.535, "hole_barrier_ev": 2.283}}, "partly_crystallised_but_counted_with_the_rest": {"stacks": "0 of 10", "cells_of_the_glass": "0 of 6"}, "definitions": "The barrier for holes is the channel's valence edge less the insulator's, and that for electrons is the insulator's conduction edge less the channel's. By our own rule, the glass's valence edge passes over one filled level for every 20 anions, which in oxides usually puts it 0.2 to 0.7 eV under the highest, and with nitrogen can put it further. Its conduction edge passes over up to as many empty levels that are spread over fewer than ten atoms.", "run_times": ["r²SCAN and HSE06 on the channel's crystal in our DFT code (8 atoms): 118 s on 16 vCPUs (AMD EPYC).", "melt, quench and vibrations of the glass with PET-MAD, 6 runs (101 atoms): 1,978 to 2,831 s each on 4 vCPUs (AMD EPYC).", "r²SCAN relaxation of the glass in our DFT code, 6 runs (101 atoms): 98 to 548 s each on 16 vCPUs (AMD EPYC, Intel Xeon).", "levels of the glass in our DFT code, once with HSE06 and twice with dielectric-dependent PBE0, 6 runs (101 atoms): 215 to 420 s each on 16 vCPUs (AMD EPYC, Intel Xeon).", "melt and quench of the insulator on the channel with PET-MAD, 10 runs (240 atoms): 745 to 1,573 s each on 16 vCPUs (AMD EPYC, Intel Xeon).", "r²SCAN relaxation of the stack in our DFT code, 10 runs (240 atoms): 264 to 1,631 s each on 16 vCPUs (AMD EPYC, Intel Xeon)."]}